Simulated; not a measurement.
{"material": "amorphous SiO₂/largely crystalline HfO₂ with an oxide layer of 50% Nb and 50% Tl", "family": "dipole layers between amorphous silica and largely crystalline hafnia", "design": {"dopant": "Nb", "codopant": "Tl", "share": 50}, "added_cations_1e14_per_cm2": {"Nb": 3.63, "Tl": 3.63}, "method": "Learned potentials made this structure. NEP89 quenched the two films, and PET-MAD relaxed them, and then, with every mass set to 25 u, melted the middle of the stack at 5000 K, held it at 3200 K for 4.5 ps, cooled it to 1400 K in 9 ps and then to 100 K, and relaxed it. r²SCAN at 500 eV (PAW, Γ point, dipole correction) then relaxed it for up to 12 steps, towards 0.12 eV/Å. Atoms tagged 0 stayed where the potentials put them, and those tagged 2 moved as one body. The undoped stacks' and crystalline oxides' values were calculated beforehand in the DFT code, with the same PAW files. A threshold shift is the vacuum step of a blank, which is the same stack with a layer of HfO₂, less this stack's.", "check_against_measurements": "This method missed its check: for six elements, differences between mean shifts were 0.32 V off, where 0.25 was allowed and predicting no change gives 0.44. That supports a large change's direction, and not its size. The other quantities are unchecked. No measured shift was compared for Nb. No measured shift was compared for Tl.", "limits": "There is no silicon channel, gate metal or fixed charge, and the layer was put at the interface by hand. The potentials have no explicit long-range electrostatics. PET-MAD's energies favour large dipoles more than r²SCAN's do, so it probably exaggerates differences between layers. The slab's free faces can set its gap. The melt's height is fixed by an assumed volume for each oxide, which the added thickness mostly repeats.", "note": "This is one small glass. Its step scatters from glass to glass by 0.6 to 1.2 V, depending on the layer, so only the mean of many is a prediction. A state's shares are as the DFT code divides it among the atoms, and another division would give other shares.", "zero_of_the_shifts": "The blank only adds HfO₂ to HfO₂, which should shift nothing, yet its vacuum step lies 0.26 ± 0.05 V from that of the stack with no layer, for an unknown cause. So the zero of these shifts is unsure by about that much, and those from the blank were mostly more negative than the measured ones.", "threshold_shift_of_all_cells_V": {"mean": -0.577, "standard_error": 0.077, "cells": 125, "mean_from_the_stack_with_no_layer": -0.313}, "r2SCAN": {"vacuum_step_hafnia_less_silica_eV": -0.254, "slab_gap_eV": 3.05, "highest_filled_state_shares": {"O": 0.71, "Si": 0.03, "Hf": 0.01, "Nb": 0.01, "Tl": 0.25}, "lowest_empty_state_shares": {"O": 0.32, "Si": 0.01, "Hf": 0.06, "Nb": 0.59, "Tl": 0.03}, "threshold_shift_V": -1.6, "largest_force_left_eV_per_angstrom": 0.087, "dopants": {"Nb": {"effective_coordination_number": 4.61, "oxygen_bond_angstrom": 1.909, "share_of_its_oxygens_on_Si": 0.12, "share_of_its_oxygens_on_Hf": 0.71}, "Tl": {"effective_coordination_number": 3.21, "oxygen_bond_angstrom": 2.577, "share_of_its_oxygens_on_Si": 0.54, "share_of_its_oxygens_on_Hf": 0.31}}, "Si_O_Si_bridges": 45, "oxygens_on_one_Si": 6, "O_O_bonds": 0}, "structure_from_the_learned_potentials": {"cell_angstrom": [10.5, 10.5, 30.0], "elements": "O O O O O O O O O O Si O O Si O Si O Si Si Si O O Si O Si Si O O O O O O O O O Si Si Si Si O O O O Si Si Si Si O O O O O O Si O Si Si Si O Si Si O O O Si O O O O O O O Hf O O Hf O O O Hf Hf O Hf O Hf Hf Hf Hf O Hf O O Hf O O O Hf Hf Hf O O O O O O O O O O O O Hf Hf O Hf Hf O O O Hf O O Hf O O O O O Hf O O O O O O Hf O O Hf O O O O Hf O O O Nb O O O Nb O O Nb O Tl Tl O Tl O Tl O Nb", "tags": "00000010100110011001011100111000000101111111001101010010101110101011111111121122221111221121212211222221111222121122121111112121212212212211222211111111111111111111", "positions_angstrom": [[5.554, 1.892, 6.474], [6.562, 4.452, 5.966], [10.26, 9.547, 7.912], [0.335, 1.472, 9.03], [4.855, 10.169, 7.839], [3.696, 0.195, 5.498], [8.111, 4.216, 10.065], [0.95, 10.071, 5.585], [1.979, 2.777, 12.033], [6.982, 8.707, 7.94], [5.445, 3.518, 6.768], [3.102, 6.871, 13.597], [4.072, 0.708, 11.94], [2.313, 3.588, 6.402], [0.058, 5.784, 8.177], [4.3, 6.284, 9.594], [9.229, 6.343, 18.601], [0.138, 5.9, 6.563], [1.889, 1.726, 8.634], [4.307, 6.961, 12.531], [4.656, 7.613, 8.744], [2.994, 5.612, 8.824], [0.583, 6.253, 16.071], [9.82, 3.597, 11.972], [2.177, 0.62, 5.958], [10.296, 10.442, 9.24], [5.347, 5.766, 12.845], [3.084, 9.114, 10.783], [7.609, 2.394, 14.854], [8.821, 9.131, 5.881], [3.919, 3.954, 6.31], [5.776, 3.847, 8.358], [0.394, 7.495, 6.213], [2.238, 0.575, 7.566], [6.264, 9.827, 5.698], [4.467, 9.676, 11.406], [7.304, 8.705, 6.326], [3.407, 2.145, 11.396], [1.376, 5.787, 9.21], [9.455, 5.851, 16.016], [8.879, 10.403, 10.064], [7.851, 1.934, 11.15], [3.684, 6.584, 11.074], [0.897, 4.011, 11.763], [7.601, 5.665, 6.408], [6.919, 4.729, 9.162], [8.416, 0.46, 11.533], [4.868, 8.506, 12.515], [7.612, 5.646, 8.031], [5.757, 5.603, 9.968], [9.173, 5.46, 5.962], [1.132, 7.909, 12.224], [2.057, 3.175, 7.949], [10.387, 9.056, 6.369], [0.761, 9.778, 10.355], [5.102, 0.3, 6.354], [5.516, 4.13, 12.762], [5.566, 8.991, 8.704], [1.062, 4.614, 10.28], [1.608, 8.487, 10.77], [8.274, 3.43, 11.469], [7.103, 7.134, 5.871], [7.132, 4.034, 12.453], [1.957, 2.213, 5.536], [1.52, 6.734, 13.31], [1.336, 4.87, 6.052], [5.596, 9.599, 10.225], [9.522, 0.688, 12.729], [4.542, 3.313, 11.687], [1.308, 7.314, 9.731], [2.953, 1.781, 9.873], [6.429, 10.227, 15.246], [4.705, 2.796, 19.07], [8.434, 1.64, 20.814], [1.393, 4.894, 16.039], [1.326, 7.167, 22.97], [7.664, 4.073, 17.52], [8.096, 4.298, 20.261], [8.325, 5.802, 24.446], [10.076, 4.502, 24.074], [4.828, 1.918, 22.973], [4.828, 5.799, 24.442], [9.953, 5.452, 20.35], [6.558, 1.869, 19.073], [1.37, 2.906, 19.33], [8.008, 0.532, 14.28], [6.574, 9.751, 24.072], [6.578, 4.506, 24.073], [9.398, 10.106, 15.387], [6.624, 0.263, 20.356], [6.574, 8.278, 22.68], [3.057, 1.527, 18.81], [1.325, 1.916, 22.974], [4.877, 6.915, 20.817], [1.324, 8.607, 24.495], [8.324, 0.549, 24.449], [4.757, 8.103, 19.07], [9.989, 0.036, 20.444], [10.074, 9.753, 24.073], [3.077, 3.028, 22.688], [10.076, 3.028, 22.686], [8.323, 8.608, 24.492], [4.829, 3.359, 24.499], [1.306, 9.571, 20.546], [1.337, 4.381, 20.722], [8.36, 6.775, 20.941], [5.034, 4.414, 20.248], [4.822, 0.549, 24.445], [10.076, 8.278, 22.683], [3.076, 8.28, 22.683], [3.075, 9.337, 18.714], [8.325, 7.166, 22.967], [3.129, 5.432, 20.331], [1.446, 1.646, 20.894], [4.825, 7.167, 22.968], [3.077, 4.502, 24.075], [1.069, 6.878, 20.55], [1.326, 5.798, 24.443], [5.169, 2.972, 17.031], [6.685, 5.726, 20.414], [3.139, 6.842, 18.935], [6.433, 6.653, 18.595], [1.433, 8.124, 18.953], [10.271, 1.429, 18.968], [8.327, 3.359, 24.499], [8.249, 9.64, 20.406], [10.073, 5.75, 22.487], [8.5, 1.385, 17.258], [8.326, 1.916, 22.974], [4.701, 1.644, 20.831], [1.325, 3.356, 24.502], [3.068, 0.501, 22.488], [10.277, 9.427, 18.44], [3.076, 5.751, 22.488], [10.071, 0.5, 22.489], [3.069, 0.196, 20.378], [4.825, 8.607, 24.496], [6.573, 0.501, 22.488], [8.496, 2.686, 18.971], [4.871, 9.593, 20.507], [1.323, 0.548, 24.447], [6.577, 5.751, 22.485], [6.578, 3.029, 22.685], [3.074, 9.754, 24.073], [0.677, 7.09, 14.616], [0.947, 7.326, 17.202], [10.188, 3.93, 18.87], [8.008, 6.0, 17.307], [6.752, 5.372, 15.61], [7.292, 10.27, 12.487], [6.33, 9.644, 18.445], [6.385, 9.04, 16.682], [1.015, 1.1, 16.576], [5.223, 3.528, 14.225], [6.409, 3.562, 15.786], [1.176, 5.227, 12.798], [1.067, 10.363, 13.799], [0.192, 3.224, 15.107], [3.0, 4.028, 18.853], [3.419, 0.504, 16.469], [4.824, 8.171, 16.855], [8.105, 6.799, 13.88], [7.722, 7.793, 16.402], [9.987, 0.282, 17.126]]}, "structure_after_r2SCAN": {"cell_angstrom": [10.5, 10.5, 30.0], "elements": "O O O O O O O O O O Si O O Si O Si O Si Si Si O O Si O Si Si O O O O O O O O O Si Si Si Si O O O O Si Si Si Si O O O O O O Si O Si Si Si O Si Si O O O Si O O O O O O O Hf O O Hf O O O Hf Hf O Hf O Hf Hf Hf Hf O Hf O O Hf O O O Hf Hf Hf O O O O O O O O O O O O Hf Hf O Hf Hf O O O Hf O O Hf O O O O O Hf O O O O O O Hf O O Hf O O O O Hf O O O Nb O O O Nb O O Nb O Tl Tl O Tl O Tl O Nb", "tags": "00000010100110011001011100111000000101111111001101010010101110101011111111121122221111221121212211222221111222121122121111112121212212212211222211111111111111111111", "positions_angstrom": [[5.554, 1.892, 6.474], [6.562, 4.452, 5.966], [10.26, 9.547, 7.912], [0.335, 1.472, 9.03], [4.855, 10.169, 7.839], [3.696, 0.195, 5.498], [8.08, 4.161, 10.072], [0.95, 10.071, 5.585], [1.971, 2.726, 12.0], [6.982, 8.707, 7.94], [5.445, 3.518, 6.768], [3.087, 6.878, 13.598], [4.072, 0.67, 11.926], [2.313, 3.588, 6.402], [0.058, 5.784, 8.177], [4.304, 6.282, 9.599], [9.476, 5.675, 18.584], [0.138, 5.9, 6.563], [1.889, 1.726, 8.634], [4.312, 6.912, 12.55], [4.656, 7.613, 8.744], [2.998, 5.611, 8.824], [0.668, 5.858, 15.889], [9.825, 3.569, 11.972], [2.177, 0.62, 5.958], [10.296, 10.442, 9.24], [5.313, 5.691, 12.902], [3.094, 9.072, 10.774], [7.501, 1.922, 14.865], [8.821, 9.131, 5.881], [3.919, 3.954, 6.31], [5.776, 3.847, 8.358], [0.394, 7.495, 6.213], [2.238, 0.575, 7.566], [6.264, 9.827, 5.698], [4.474, 9.634, 11.409], [7.304, 8.705, 6.326], [3.415, 2.111, 11.389], [1.377, 5.753, 9.212], [9.574, 5.358, 15.955], [8.887, 10.386, 10.064], [7.867, 1.878, 11.194], [3.7, 6.54, 11.086], [0.904, 3.965, 11.709], [7.601, 5.665, 6.408], [6.919, 4.729, 9.162], [8.413, 0.392, 11.557], [4.874, 8.456, 12.502], [7.612, 5.646, 8.031], [5.77, 5.614, 9.96], [9.173, 5.46, 5.962], [1.126, 7.92, 12.236], [2.057, 3.175, 7.949], [10.387, 9.056, 6.369], [0.785, 9.765, 10.322], [5.102, 0.3, 6.354], [5.512, 4.059, 12.799], [5.566, 8.991, 8.704], [1.043, 4.515, 10.2], [1.608, 8.471, 10.774], [8.269, 3.383, 11.488], [7.103, 7.134, 5.871], [7.134, 3.988, 12.481], [1.957, 2.213, 5.536], [1.52, 6.692, 13.26], [1.336, 4.87, 6.052], [5.598, 9.584, 10.221], [9.509, 0.525, 12.762], [4.548, 3.277, 11.682], [1.299, 7.262, 9.775], [2.968, 1.762, 9.856], [6.539, 9.524, 15.18], [4.714, 2.048, 19.016], [8.445, 0.861, 20.747], [1.553, 4.576, 15.614], [1.348, 6.332, 22.936], [7.804, 3.445, 17.415], [8.12, 3.521, 20.156], [8.348, 4.966, 24.412], [10.098, 3.667, 24.041], [4.85, 1.083, 22.939], [4.85, 4.963, 24.408], [9.983, 4.648, 20.314], [6.574, 1.154, 18.997], [1.379, 2.098, 19.31], [8.015, 0.082, 14.321], [6.596, 8.915, 24.038], [6.601, 3.67, 24.039], [9.52, 9.57, 15.222], [6.633, -0.474, 20.314], [6.597, 7.443, 22.646], [3.095, 0.744, 18.781], [1.347, 1.081, 22.94], [4.906, 6.116, 20.766], [1.347, 7.772, 24.461], [8.346, -0.286, 24.416], [4.795, 7.33, 19.038], [9.988, -0.744, 20.385], [10.096, 8.917, 24.039], [3.099, 2.192, 22.655], [10.098, 2.193, 22.653], [8.345, 7.772, 24.458], [4.852, 2.523, 24.465], [1.32, 8.769, 20.508], [1.337, 3.55, 20.707], [8.389, 5.949, 20.904], [5.038, 3.63, 20.199], [4.845, -0.286, 24.411], [10.098, 7.442, 22.649], [3.098, 7.444, 22.649], [3.107, 8.556, 18.688], [8.348, 6.331, 22.934], [3.11, 4.655, 20.294], [1.45, 0.815, 20.852], [4.847, 6.331, 22.934], [3.099, 3.667, 24.041], [1.16, 6.043, 20.54], [1.349, 4.962, 24.409], [5.215, 2.514, 17.034], [6.7, 4.923, 20.399], [3.171, 6.074, 18.896], [6.588, 5.919, 18.598], [1.456, 7.349, 18.95], [10.252, 0.666, 18.906], [8.349, 2.524, 24.466], [8.246, 8.868, 20.358], [10.095, 4.914, 22.453], [8.517, 0.614, 17.143], [8.348, 1.08, 22.941], [4.742, 0.845, 20.786], [1.348, 2.521, 24.468], [3.091, -0.335, 22.454], [10.313, 8.699, 18.402], [3.098, 4.916, 22.455], [10.094, -0.335, 22.456], [3.098, -0.6, 20.352], [4.848, 7.771, 24.462], [6.595, -0.335, 22.455], [8.507, 1.922, 18.865], [4.894, 8.793, 20.495], [1.345, -0.288, 24.413], [6.6, 4.915, 22.451], [6.601, 2.194, 22.652], [3.097, 8.918, 24.039], [0.609, 6.884, 14.555], [1.106, 6.824, 17.077], [10.231, 3.156, 18.794], [8.149, 5.395, 17.341], [6.884, 4.971, 15.685], [7.279, 10.134, 12.44], [6.287, 8.993, 18.432], [6.447, 8.395, 16.679], [1.085, 0.384, 16.59], [5.235, 3.368, 14.22], [6.405, 3.164, 15.781], [1.24, 5.227, 12.64], [1.136, 10.371, 13.726], [0.192, 2.829, 15.232], [2.979, 3.256, 18.82], [3.409, -0.42, 16.516], [4.966, 7.384, 16.835], [8.257, 6.522, 13.985], [7.92, 7.289, 16.588], [10.048, -0.468, 17.052]]}, "run_times": ["melt and quench of 2 cells with the learned potential PET-MAD, 64 runs (164 atoms): 2,164 to 11,485 s each on 4 vCPUs (AMD EPYC, Intel Xeon).", "r²SCAN relaxation, 126 runs (164 atoms): 118 to 1,470 s each on 16 vCPUs (AMD EPYC, Intel Xeon).", "HSE06 single point, 4 runs (164 atoms): 446 to 1,003 s each on 16 vCPUs (AMD EPYC, Intel Xeon)."]}